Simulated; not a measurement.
{"material": "amorphous SiO₂/largely crystalline HfO₂ with an oxide layer of 75% Mo and 25% P", "family": "dipole layers between amorphous silica and largely crystalline hafnia", "design": {"dopant": "Mo", "codopant": "P", "share": 25}, "added_cations_1e14_per_cm2": {"Mo": 5.44, "P": 1.81}, "method": "Learned potentials made this structure. NEP89 quenched the two films, and PET-MAD relaxed them, and then, with every mass set to 25 u, melted the middle of the stack at 5000 K, held it at 3200 K for 4.5 ps, cooled it to 1400 K in 9 ps and then to 100 K, and relaxed it. r²SCAN at 500 eV (PAW, Γ point, dipole correction) then relaxed it for up to 12 steps, towards 0.12 eV/Å. Atoms tagged 0 stayed where the potentials put them, and those tagged 2 moved as one body. The undoped stacks' and crystalline oxides' values were calculated beforehand in the DFT code, with the same PAW files. A threshold shift is the vacuum step of a blank, which is the same stack with a layer of HfO₂, less this stack's. In trials with P alone, no chain of bonds joined the silica to the hafnia in 3 of 16 cells. The shift of such a cell is that of two separate faces with the oxide between them, and not of a bonded gate stack.", "check_against_measurements": "This method missed its check: for six elements, differences between mean shifts were 0.32 V off, where 0.25 was allowed and predicting no change gives 0.44. That supports a large change's direction, and not its size. The other quantities are unchecked. No measured shift was compared for Mo. No measured shift was compared for P.", "limits": "There is no silicon channel, gate metal or fixed charge, and the layer was put at the interface by hand. The potentials have no explicit long-range electrostatics. PET-MAD's energies favour large dipoles more than r²SCAN's do, so it probably exaggerates differences between layers. The slab's free faces can set its gap. The melt's height is fixed by an assumed volume for each oxide, which the added thickness mostly repeats.", "note": "This is one small glass. Its step scatters from glass to glass by 0.6 to 1.2 V, depending on the layer, so only the mean of many is a prediction. A state's shares are as the DFT code divides it among the atoms, and another division would give other shares.", "zero_of_the_shifts": "The blank only adds HfO₂ to HfO₂, which should shift nothing, yet its vacuum step lies 0.26 ± 0.05 V from that of the stack with no layer, for an unknown cause. So the zero of these shifts is unsure by about that much, and those from the blank were mostly more negative than the measured ones. This layer's mean shift is negative from the blank and positive from the stack with no layer, so the calculation doesn't show which way it moves a threshold.", "r2SCAN": {"vacuum_step_hafnia_less_silica_eV": -2.726, "slab_gap_eV": 0.972, "highest_filled_state_shares": {"O": 0.93, "Si": 0.02, "Hf": 0.0, "Mo": 0.0, "P": 0.06}, "lowest_empty_state_shares": {"O": 0.38, "Si": 0.0, "Hf": 0.01, "Mo": 0.61, "P": 0.0}, "threshold_shift_V": 1.108, "largest_force_left_eV_per_angstrom": 0.054, "dopants": {"Mo": {"effective_coordination_number": 3.86, "oxygen_bond_angstrom": 1.779, "share_of_its_oxygens_on_Si": 0.09, "share_of_its_oxygens_on_Hf": 0.45}, "P": {"effective_coordination_number": 3.88, "oxygen_bond_angstrom": 1.533, "share_of_its_oxygens_on_Si": 0.38, "share_of_its_oxygens_on_Hf": 0.38}}, "Si_O_Si_bridges": 45, "oxygens_on_one_Si": 6, "O_O_bonds": 0}, "structure_from_the_learned_potentials": {"cell_angstrom": [10.5, 10.5, 31.0], "elements": "O O O O O O Si Si O Si Si O Si Si O O O Si O O O O O Si O Si O O O O O O Si O O Si Si Si O Si O O O O Si O O O Si O O Si Si Si O Si O O O Si O Si O O O Si O O O Si O O O Hf O Hf O O Hf O O O O O Hf Hf O O O O O O Hf O Hf O O O O Hf O O O O O O Hf Hf Hf Hf O O Hf O O O Hf Hf O O O Hf O O O Hf Hf Hf O Hf O O O Hf Hf O O Hf O O O O O Hf O O O O O O O Mo O P Mo O O O Mo O Mo O Mo O O P O O O O O O O Mo O", "tags": "0100101101011100000011111000011001011101100101010000111000100011111111112112211222121222121121121111222111121211222221222121222221211211121121111111111111111111111111111111111", "positions_angstrom": [[6.141, 8.973, 7.487], [8.124, 3.474, 10.936], [9.391, 1.949, 9.247], [10.166, 5.298, 6.441], [1.008, 7.733, 10.012], [6.963, 2.756, 8.599], [8.351, 3.206, 9.364], [0.863, 10.177, 13.318], [1.742, 6.793, 5.669], [4.301, 8.602, 10.623], [8.683, 5.002, 7.047], [8.837, 0.409, 11.326], [8.354, 3.656, 12.535], [3.485, 9.308, 14.921], [5.403, 3.307, 6.642], [3.148, 7.397, 7.846], [1.824, 9.548, 8.17], [3.17, 6.574, 6.441], [3.683, 3.306, 8.619], [4.172, 9.455, 9.236], [5.512, 9.275, 11.445], [9.854, 0.144, 13.767], [8.999, 6.705, 12.111], [3.666, 3.59, 10.23], [4.546, 7.045, 10.305], [0.199, 6.823, 6.191], [8.494, 9.266, 6.763], [4.538, 7.1, 5.713], [6.724, 8.22, 5.192], [2.2, 3.384, 13.395], [1.638, 0.926, 12.66], [7.877, 6.436, 6.826], [0.592, 8.653, 8.757], [3.344, 2.32, 11.178], [10.077, 9.801, 9.24], [9.032, 0.423, 9.725], [1.456, 7.936, 11.548], [6.06, 9.047, 12.957], [7.638, 0.006, 9.001], [7.419, 6.321, 12.24], [4.733, 9.133, 13.897], [3.407, 5.007, 6.693], [8.854, 4.558, 8.62], [1.117, 6.558, 12.378], [5.357, 8.448, 6.13], [7.311, 4.855, 12.978], [4.016, 9.436, 6.472], [4.699, 4.38, 16.36], [8.147, 7.855, 5.981], [7.968, 3.675, 6.362], [6.979, 1.038, 6.654], [7.304, 10.127, 7.475], [2.016, 2.382, 12.145], [5.46, 5.756, 10.083], [7.211, 10.17, 13.256], [4.506, 4.257, 7.608], [0.11, 7.644, 7.593], [5.345, 5.358, 8.522], [6.667, 7.523, 13.023], [3.329, 9.028, 7.92], [9.567, 7.525, 5.213], [6.842, 2.643, 6.99], [8.23, 2.183, 13.206], [0.832, 2.893, 11.115], [3.001, 9.17, 18.186], [8.521, 0.586, 12.906], [4.932, 4.4, 10.816], [1.962, 9.493, 14.34], [6.892, 6.147, 10.706], [10.27, 5.701, 12.067], [0.532, 9.076, 12.195], [2.966, 8.522, 11.559], [10.318, 3.593, 25.806], [4.176, 0.46, 17.737], [1.406, 10.361, 20.153], [10.317, 10.284, 24.281], [5.067, 9.165, 23.994], [8.46, 5.485, 20.085], [5.108, 6.76, 21.654], [5.066, 6.443, 23.795], [5.068, 3.914, 23.985], [6.815, 3.594, 25.804], [0.264, 1.543, 16.13], [8.567, 9.169, 23.988], [5.041, 1.134, 21.51], [6.817, 5.032, 24.275], [10.319, 6.4, 25.746], [10.315, 1.15, 25.758], [2.113, 3.632, 16.156], [1.566, 9.164, 23.989], [10.299, 5.428, 22.049], [3.347, 7.757, 21.919], [1.566, 7.691, 25.378], [3.327, 10.41, 22.145], [3.568, 4.022, 20.504], [8.568, 3.919, 23.992], [9.029, 0.217, 19.902], [8.176, 1.18, 17.356], [1.67, 4.796, 20.37], [3.11, 9.124, 20.414], [5.075, 1.193, 23.797], [8.567, 6.446, 23.792], [3.314, 8.84, 25.808], [6.864, 0.389, 22.114], [9.655, 8.061, 21.17], [8.348, 3.01, 20.715], [6.801, 4.245, 20.24], [1.567, 2.445, 25.383], [8.371, 6.708, 21.724], [5.066, 7.693, 25.381], [3.078, 2.319, 21.37], [7.354, 8.749, 15.636], [10.319, 5.03, 24.275], [3.318, 6.397, 25.75], [1.571, 6.441, 23.792], [10.315, 8.841, 25.805], [3.317, 10.278, 24.28], [10.386, 9.07, 19.716], [6.816, 6.4, 25.749], [6.817, 8.842, 25.807], [8.568, 1.198, 23.797], [1.498, 1.151, 21.719], [1.569, 3.912, 23.988], [8.429, 6.694, 17.043], [3.318, 3.591, 25.805], [3.318, 5.03, 24.275], [8.566, 7.696, 25.377], [5.068, 2.446, 25.379], [3.32, 1.149, 25.75], [8.696, 1.254, 21.665], [1.563, 1.191, 23.8], [6.744, 7.828, 21.537], [1.496, 7.784, 20.2], [6.817, 10.284, 24.282], [10.154, 4.153, 20.23], [10.263, 0.064, 22.228], [6.786, 5.266, 22.148], [8.567, 2.446, 25.384], [3.809, 5.563, 14.054], [0.12, 2.531, 21.425], [6.821, 1.151, 25.757], [4.47, 7.794, 19.577], [6.599, 1.278, 19.661], [1.67, 6.401, 21.659], [0.004, 5.159, 10.534], [3.829, 0.056, 15.864], [2.774, 6.265, 17.95], [6.083, 9.75, 17.812], [3.524, 7.996, 15.945], [0.037, 5.507, 18.495], [0.892, 3.68, 8.651], [1.203, 2.464, 17.173], [0.529, 6.249, 15.784], [0.997, 4.07, 10.041], [7.165, 8.078, 17.148], [8.261, 8.862, 18.518], [5.081, 5.403, 20.182], [3.914, 3.543, 18.584], [3.546, 4.003, 14.625], [5.427, 3.036, 21.138], [10.287, 6.672, 17.238], [4.34, 0.212, 19.838], [3.818, 7.562, 17.757], [6.374, 4.015, 18.245], [5.648, 7.089, 17.288], [5.079, 3.54, 17.557], [2.413, 4.653, 10.441], [9.816, 4.359, 12.882], [3.37, 5.255, 22.174], [0.151, 2.999, 18.563], [4.778, 3.019, 14.041], [5.268, 2.057, 17.182], [2.393, 1.357, 17.935], [7.554, 0.267, 18.611], [0.234, 8.319, 17.816]]}, "structure_after_r2SCAN": {"cell_angstrom": [10.5, 10.5, 31.0], "elements": "O O O O O O Si Si O Si Si O Si Si O O O Si O O O O O Si O Si O O O O O O Si O O Si Si Si O Si O O O O Si O O O Si O O Si Si Si O Si O O O Si O Si O O O Si O O O Si O O O Hf O Hf O O Hf O O O O O Hf Hf O O O O O O Hf O Hf O O O O Hf O O O O O O Hf Hf Hf Hf O O Hf O O O Hf Hf O O O Hf O O O Hf Hf Hf O Hf O O O Hf Hf O O Hf O O O O O Hf O O O O O O O Mo O P Mo O O O Mo O Mo O Mo O O P O O O O O O O Mo O", "tags": "0100101101011100000011111000011001011101100101010000111000100011111111112112211222121222121121121111222111121211222221222121222221211211121121111111111111111111111111111111111", "positions_angstrom": [[6.141, 8.973, 7.487], [8.129, 3.51, 10.925], [9.391, 1.949, 9.247], [10.166, 5.298, 6.441], [1.016, 7.77, 10.037], [6.963, 2.756, 8.599], [8.352, 3.205, 9.355], [0.871, 10.277, 13.334], [1.742, 6.793, 5.669], [4.304, 8.602, 10.613], [8.683, 5.002, 7.047], [8.899, 0.442, 11.322], [8.363, 3.714, 12.515], [3.546, 9.564, 14.886], [5.403, 3.307, 6.642], [3.148, 7.397, 7.846], [1.824, 9.548, 8.17], [3.17, 6.574, 6.441], [3.683, 3.306, 8.619], [4.172, 9.455, 9.236], [5.54, 9.273, 11.4], [9.849, 0.194, 13.796], [8.994, 6.767, 12.086], [3.673, 3.612, 10.22], [4.512, 7.042, 10.302], [0.199, 6.823, 6.191], [8.494, 9.266, 6.763], [4.538, 7.1, 5.713], [6.724, 8.22, 5.192], [2.2, 3.561, 13.338], [1.604, 1.067, 12.723], [7.877, 6.436, 6.826], [0.592, 8.653, 8.757], [3.332, 2.364, 11.194], [10.077, 9.801, 9.24], [9.038, 0.424, 9.713], [1.475, 7.991, 11.564], [6.078, 9.112, 12.914], [7.638, 0.006, 9.001], [7.415, 6.382, 12.236], [4.736, 9.28, 13.838], [3.407, 5.007, 6.693], [8.854, 4.558, 8.62], [1.106, 6.62, 12.395], [5.357, 8.448, 6.13], [7.322, 4.912, 12.968], [4.016, 9.436, 6.472], [4.492, 5.002, 16.269], [8.147, 7.855, 5.981], [7.968, 3.675, 6.362], [6.979, 1.038, 6.654], [7.304, 10.127, 7.475], [2.002, 2.49, 12.139], [5.454, 5.773, 10.079], [7.223, 10.241, 13.182], [4.506, 4.257, 7.608], [0.11, 7.644, 7.593], [5.345, 5.358, 8.522], [6.685, 7.59, 13.05], [3.329, 9.028, 7.92], [9.567, 7.525, 5.213], [6.842, 2.643, 6.99], [8.257, 2.241, 13.196], [0.816, 2.962, 11.102], [2.941, 9.698, 18.113], [8.544, 0.651, 12.881], [4.938, 4.415, 10.818], [1.991, 9.663, 14.385], [6.871, 6.204, 10.714], [10.268, 5.767, 12.043], [0.587, 9.153, 12.231], [2.988, 8.561, 11.576], [10.131, 4.375, 25.712], [4.06, 1.004, 17.588], [1.24, 11.11, 20.037], [10.129, 11.065, 24.186], [4.879, 9.947, 23.899], [8.269, 6.209, 19.971], [4.924, 7.496, 21.555], [4.878, 7.225, 23.7], [4.88, 4.695, 23.89], [6.627, 4.376, 25.709], [-0.042, 2.221, 16.11], [8.379, 9.95, 23.893], [4.859, 1.866, 21.378], [6.629, 5.814, 24.18], [10.132, 7.181, 25.651], [10.127, 1.932, 25.663], [1.976, 4.152, 16.01], [1.378, 9.945, 23.894], [10.102, 6.221, 21.946], [3.142, 8.491, 21.879], [1.378, 8.473, 25.283], [3.136, 11.155, 22.046], [3.376, 4.75, 20.388], [8.38, 4.7, 23.897], [8.921, 1.018, 19.757], [7.908, 2.089, 17.287], [1.476, 5.526, 20.31], [2.924, 9.85, 20.364], [4.887, 1.974, 23.702], [8.379, 7.228, 23.697], [3.126, 9.621, 25.714], [6.682, 1.133, 22.037], [9.314, 8.846, 20.865], [8.172, 3.731, 20.584], [6.618, 4.973, 20.138], [1.379, 3.226, 25.288], [8.191, 7.449, 21.609], [4.878, 8.474, 25.286], [2.893, 3.04, 21.241], [6.833, 9.365, 15.562], [10.131, 5.812, 24.18], [3.13, 7.179, 25.655], [1.384, 7.222, 23.697], [10.127, 9.622, 25.71], [3.129, 11.059, 24.185], [10.233, 9.822, 19.514], [6.628, 7.182, 25.654], [6.629, 9.623, 25.712], [8.38, 1.98, 23.702], [1.304, 1.895, 21.611], [1.381, 4.693, 23.893], [8.442, 7.531, 16.699], [3.13, 4.373, 25.71], [3.13, 5.811, 24.18], [8.378, 8.478, 25.282], [4.881, 3.228, 25.284], [3.132, 1.931, 25.655], [8.512, 1.984, 21.556], [1.375, 1.973, 23.705], [6.559, 8.561, 21.517], [1.28, 8.543, 20.171], [6.629, 11.066, 24.187], [9.981, 4.875, 20.12], [10.076, 0.801, 22.13], [6.602, 6.003, 22.037], [8.38, 3.227, 25.289], [3.762, 5.867, 13.76], [-0.079, 3.282, 21.368], [6.634, 1.933, 25.662], [4.393, 8.544, 19.674], [6.42, 1.955, 19.616], [1.503, 7.13, 21.581], [0.018, 5.23, 10.515], [3.9, 0.372, 15.753], [2.757, 6.841, 18.152], [6.015, 10.425, 17.815], [3.627, 8.334, 16.024], [-0.172, 6.169, 18.356], [0.891, 3.729, 8.638], [1.053, 3.053, 17.076], [0.648, 6.857, 15.72], [1.001, 4.13, 10.022], [7.102, 8.77, 17.086], [8.339, 9.735, 18.184], [4.89, 6.118, 20.063], [3.681, 4.156, 18.489], [3.47, 4.389, 14.508], [5.238, 3.767, 21.04], [10.271, 7.341, 17.073], [4.154, 0.912, 19.714], [3.829, 8.098, 17.856], [6.139, 4.626, 18.172], [5.748, 7.687, 17.594], [4.855, 4.155, 17.467], [2.425, 4.688, 10.427], [9.82, 4.428, 12.866], [3.206, 5.988, 22.075], [0.145, 3.652, 18.551], [4.759, 3.377, 14.143], [5.034, 2.674, 17.082], [2.231, 1.827, 17.655], [7.432, 1.056, 18.507], [0.254, 8.95, 17.69]]}, "run_times": ["melt and quench of 2 cells with the learned potential PET-MAD, 64 runs (175 atoms): 2,249 to 5,786 s each on 4 vCPUs (AMD EPYC, Intel Xeon).", "r²SCAN relaxation, 127 runs (175 atoms): 171 to 1,363 s each on 16 vCPUs (AMD EPYC, Intel Xeon).", "HSE06 single point, 3 runs (175 atoms): 626 to 751 s each on 16 vCPUs (AMD EPYC).", "r²SCAN relaxation (175 atoms): 1,046 s on 16 vCPUs (Intel Xeon)."]}